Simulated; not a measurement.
{"formula": "Cs2Pd2UTe4", "space_group": "C2/m", "property": "magnetic ground state among collinear orders", "method": {"name": "r²SCAN+rVV10", "program": "dft", "known_error": "On compounds of Ce, Yb and the actinides in our tests, it told rightly whether a magnet has a net moment or is an antiferromagnet in 29 of 41, and gave moments to 30 of 43 that have no magnetic order. Its competing phases and elements may have used any of our builds. Put on one zero, their energies agreed within 0.13 meV per atom in nine of ten, but about one magnetic run in fifty ended in another state."}, "notes": ["The moments are spins alone, and a site's is that within a sphere whose radius is about 0.4 of its atom's shortest bond.", "A label such as Te1 counts that element's sites, in the structure's order.", "The values with spin–orbit coupling rest on a further run, with no atom moved and the spins started along c. All the others leave it out. A small change in an actinide's spin doesn't show that the coupling matters little.", "A partly filled 5f shell has several states in r²SCAN, and a calculation can end in one that is up to 0.1 eV per atom above the lowest, with another gap and another ranking of the magnetic orders. In our tests, r²SCAN's volumes for metals with moments on uranium ran from 4% too small to 7% too large.", "The moments on uranium are the spins alone, without the orbital moment, which opposes the spin and is usually as large or larger. The real moments on uranium, and their order, may be quite different, and in many such metals they vanish.", "The fillings of the 5f orbitals in these states weren't compared, so some of the difference between them may not be a coupling of the spins.", "DFT can miss strong correlation in the 5f bands of uranium, so the real states at the Fermi level may be quite different.", "r²SCAN+rVV10 can give a metal moments that are too large, or that the real one lacks, and can choose the wrong order."], "caution": "Some of these results are doubtful; see the notes after them.", "values": {"magnetic_order": "antiferromagnetic", "kind_of_order_is_decided_in_this_method": true, "net_moment_μB_per_formula_unit": 0.0, "site_moments_μB": {"Pd": [0.08, -0.08], "U": [2.06, -2.06], "Te1": [0.05, -0.05], "Te2": [0.07, -0.07]}, "with_spin_orbit": {"sizes_of_spin_moments_μB": {"U": 1.86}}, "without_it_on_the_same_k_points": {"sizes_of_spin_moments_μB": {"U": 2.06}}, "list_of_orders": [{"order": "the ground state's order (spins opposed in none of the U–U pairs at 4.31 Å, all at 8.11 Å and none at 9.09 Å)", "energy_meV_per_magnetic_atom": -39}, {"order": "spins opposed in none of the U–U pairs at 4.31 Å, all at 8.11 Å and half at 9.09 Å", "energy_meV_per_magnetic_atom": -35}, {"order": "spins opposed in none of the U–U pairs at 4.31 Å, all at 8.11 Å and all at 9.09 Å", "energy_meV_per_magnetic_atom": -35}, {"order": "spins opposed in all of the U–U pairs at 4.31 Å, half at 8.11 Å and none at 9.09 Å", "energy_meV_per_magnetic_atom": -9.9}, {"order": "parallel spins", "energy_meV_per_magnetic_atom": 0}]}, "structure": {"cell": {"a": 15.635, "b": 4.312, "c": 9.086, "beta": 106.52}, "sites": [["Cs", "4i", 0.1368, 0, 0.5596], ["Pd", "4i", 0.322, 0, 0.0119], ["U", "2a", 0, 0, 0], ["Te", "4i", 0.1975, 0, 0.1678], ["Te", "4i", 0.484, 0, 0.2316]], "relaxed_in": "r²SCAN+rVV10", "starting_structure": "a calculated one from the Alexandria database"}, "ground_state": {"method": "r²SCAN+rVV10", "program": "dft", "energy_above_hull_meV_per_atom": 28}, "notes_on_the_results": {"notes": ["By their coarse meshes of k-points, the list's energies can be several meV off.", "Spins are parallel out to 4.31 Å, and opposed in all of the U–U pairs at 8.11 Å and in none at 8.62 Å. The spins form alternating (100) layers, 7.5 Å apart.", "This is the lowest state found from eight collinear starts. The list's distances and energies, per U, are from rougher runs with fewer k-points, on the structure relaxed from parallel spins. With the full k-points, and relaxed only where that promised a gain, this state lies 29 meV per U below parallel spins. Relaxing this order promised next to no gain, so its structure is the one to which the parallel start relaxed. The list leaves out further states, from −9.4 up."]}}